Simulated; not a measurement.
{"formula": "C8H7F3O", "space_group": "P2_12_12_1", "property": "Bader charges", "method": {"name": "r²SCAN+rVV10, with Bader's analysis of the density", "program": "our DFT code", "known_error": "In our tests on over 100 crystals, our DFT code's and VASP's mean charges of an element differed by 0.01 e in the median, and by about 0.3 e at most, in perchlorates, where our DFT code's match a calculation with all the electrons."}, "notes": ["Sites are numbered by element in the order of the structure's list, and are given only where an element's atoms differ by 0.05 e or more.", "A Bader charge is not an oxidation state: in a salt it's usually smaller, and in an alloy it also counts how the atoms share the space.", "Our own script averages the atoms' charges, and gives any maximum of the density on a bond between two like atoms of a non-metal or metalloid to those atoms.", "The remaining notes are on the crystal's structure and ground state.", "In a crystal of molecules, the gap in r²SCAN+rVV10 was typically 35 to 45% narrower than by G₀W₀ in our tests."], "values": {"mean_charges_e": {"C": 0.27, "H": 0.15, "O": -1.18, "F": -0.68}, "charges_of_unlike_sites_e": {"C1": 0.56, "C2": -0.04, "C3": -0.04, "C4": 1.84, "C5": -0.04, "C6": -0.02, "C7": -0.03, "C8": -0.05, "H1": 0.07, "H2": 0.07, "H3": 0.06, "H4": 0.06, "H5": 0.06, "H6": 0.64, "H7": 0.08}, "mean_basin_volumes_Å3": {"C": 9.5, "H": 6.0, "O": 15.3, "F": 15.1}}, "structure": {"cell": {"a": 4.7, "b": 9.689, "c": 16.3}, "sites": [["C", "4a", 0.037, 0.1285, 0.4021], ["C", "4a", 0.0505, 0.5717, 0.2454], ["C", "4a", 0.0267, 0.2297, 0.758], ["C", "4a", 0.0637, 0.4972, 0.0546], ["C", "4a", 0.1198, 0.652, 0.1773], ["C", "4a", 0.0935, 0.3113, 0.8255], ["C", "4a", 0.1935, 0.5897, 0.3192], ["C", "4a", 0.1696, 0.2474, 0.684], ["H", "4a", -0.0187, 0.2962, 0.8828], ["H", "4a", 0.1375, 0.6517, 0.737], ["H", "4a", 0.1178, 0.9955, 0.259], ["H", "4a", 0.1358, 0.5271, 0.3718], ["H", "4a", 0.1205, 0.1812, 0.6323], ["H", "4a", 0.1737, 0.2493, 0.4899], ["H", "4a", 0.2634, 0.1126, 0.3892], ["O", "4a", 0.001, 0.7399, 0.0429], ["F", "4a", 0.0196, 0.3836, 0.0996], ["F", "4a", 0.0752, 0.9807, 0.517], ["F", "4a", 0.156, 0.4979, 0.5367]], "relaxed_in": "r²SCAN+rVV10", "starting_structure": "a measured one from the Crystallography Open Database"}, "ground_state": {"method": "r²SCAN+rVV10", "program": "our DFT code", "energy_above_hull_meV_per_atom": 229, "magnetic_order": "none"}, "notes_on_the_results": {"notes": ["The basins leave out 4% of the cell, where the density is under 0.001 electrons per bohr³."]}, "run_times": {"this_property": ["Our DFT code, r²SCAN+rVV10 single point with Bader charges (76 atoms, 60 k-points): 63 s on 16 vCPUs (Intel Xeon)."]}}